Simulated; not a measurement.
{"formula": "GdPuMn2As2O2", "space_group": "P4mm", "property": "orbital make-up of the electronic states", "method": {"name": "r²SCAN, with Löwdin's projections of the states", "program": "our DFT code", "known_error": "In our tests on 61 crystals, our DFT code and VASP agreed within 0.05 eV on a centre and 1 point on a share nine times in ten, but another choice of orbitals often changes a share by 10 to 60% of itself, and typically moves a centre by 0.1 eV, or by 0.3 for an early metal's d and 0.7 for a metal's p."}, "notes": ["Our DFT code projects the states on free atoms' orbitals, made orthogonal by Löwdin's method, and our own script averages over energy, so counts and shares are approximate.", "A shell's centre is the mean energy of the middle 80% of its filled states, over all its element's atoms, and its marks are the means around their 10% and 90% points. Its count includes its share of the bonds, so a formally empty shell has one too.", "What a shell has below the lowest energy that is counted, as in the 2s bands of N, O and F, is left out, so its count can be short.", "r²SCAN puts Gd's filled 4f states about 3 eV too high, and its empty ones too low.", "Energies are from the Fermi level, and states are counted down to −12 eV, or −17 for As 4s. A shell may have gaps between its marks, so its centre is a mean and needn't be a level. Weight in a distant band can pull a mark far out, and the centre too.", "In reality the 5f states of Pu are much changed by spin–orbit coupling and by correlation, which are left out, so their figures are only a rough guide.", "Densities of states are of both spins, and are converged to about 5%, except beside narrow peaks and in dips. Those at the Fermi level are averaged over about 0.1 eV, so beside a steep edge they take in its tail.", "The rest of the states lies in shells that aren't named, such as most elements' outer s, or in no orbital, as between the atoms. Most metals' empty p shells aren't projected on, so their neighbours' counts and shares take in part of that weight.", "The d shells of Gd and Pu are wide enough to take in part of the neighbours' states, so their weight in the filled states and at the Fermi level can be too high.", "These states are calculated without spin–orbit coupling, which would split Gd 4f.", "The remaining notes are on the crystal's structure and ground state.", "A partly filled 5f shell has several states in r²SCAN, and a calculation can end in one that is up to 0.1 eV per atom above the lowest, with another gap and another ranking of the magnetic orders. In our tests, r²SCAN's volumes for metals with moments on plutonium ran from 6% too small to 10% too large.", "The ground state's moments on plutonium are the spins alone, without the orbital moments that spin–orbit coupling brings. The real moments on plutonium, and their order, may be quite different, and in many such metals they vanish.", "DFT can miss strong correlation in the 5f bands of plutonium, so the real states at the Fermi level may be quite different.", "The ground state's two gaps alone don't show whether spin–orbit coupling has inverted the bands.", "r²SCAN can give a metal moments that are too large, or that the real one lacks, and can choose the wrong order."], "caution": "Some of these results are doubtful; see the notes after them.", "values": {"filled_shells": {"Gd 5d": {"electrons_per_atom": 1.4, "centre_eV": -4.71, "lower_mark_eV": -7.3, "upper_mark_eV": -2.3}, "Gd 4f": {"electrons_per_atom": 7.1, "centre_eV": -5.14, "lower_mark_eV": -5.5, "upper_mark_eV": -4.5}, "Pu 6d": {"electrons_per_atom": 1.5, "centre_eV": -4.85, "lower_mark_eV": -9.1, "upper_mark_eV": -2.1}, "Pu 5f": {"electrons_per_atom": 5.2, "centre_eV": -0.98, "lower_mark_eV": -3.0, "upper_mark_eV": -0.1}, "Mn 3d": {"electrons_per_atom": 5.6, "centre_eV": -3.48, "lower_mark_eV": -4.9, "upper_mark_eV": -1.5}, "As 4s": {"electrons_per_atom": 1.6, "centre_eV": -11.5, "lower_mark_eV": -12.1, "upper_mark_eV": -8.0}, "As 4p": {"electrons_per_atom": 4.1, "centre_eV": -3.31, "lower_mark_eV": -5.4, "upper_mark_eV": -1.3}, "O 2p": {"electrons_per_atom": 4.8, "centre_eV": -4.64, "lower_mark_eV": -5.7, "upper_mark_eV": -3.2}}, "states_at_the_fermi_level_per_eV_per_atom": 0.16, "mean_states_per_eV_per_atom_in_ranges_from_the_fermi_level": {"−1.5 to 0 eV": 0.54, "−0.3 to 0 eV": 0.83, "0 to 0.3 eV": 0.2, "0 to 1.5 eV": 0.55}, "shares_at_the_fermi_level_percent": {"Pu 5f": 86, "O 2p": 4, "Mn 3d": 3, "Pu 6d": 2, "As 4p": 1, "Gd 4f": 1, "Gd 5d": 1, "the rest": 1}, "states_at_the_fermi_level_per_eV_per_atom_of_its_element": {"Gd 5d": 0.007, "Gd 4f": 0.011, "Pu 6d": 0.031, "Pu 5f": 1.11, "Mn 3d": 0.02, "As 4s": 0.0, "As 4p": 0.009, "O 2p": 0.029}}, "structure": {"cell": {"a": 4.002, "c": 8.85}, "sites": [["Gd", "1a", 0, 0, 0], ["Pu", "1b", 0.5, 0.5, 0.2609], ["Mn", "2c", 0.5, 0, 0.6258], ["As", "1a", 0, 0, 0.451], ["As", "1b", 0.5, 0.5, 0.7992], ["O", "2c", 0.5, 0, 0.1228]], "relaxed_in": "r²SCAN", "starting_structure": "a calculated one from the Open Quantum Materials Database"}, "ground_state": {"method": "r²SCAN", "program": "our DFT code", "energy_above_hull_meV_per_atom": 0, "magnetic_order": "ferrimagnetic", "kind_of_order_is_decided_in_this_method": false}, "notes_on_the_results": {"notes": ["Averaged over about 0.1 eV, the curve that gives the ranges' means has 0.274 at its own Fermi level, so the figures at the Fermi level depend much on how the states are smeared and sampled.", "Within 1.5 eV of the Fermi level the density of states, per eV and atom and averaged over about 0.1 eV, is highest (1.32) at the lower end of that range. Within 1.5 eV of the Fermi level it is lowest (0.10) at −0.35 eV.", "The remaining notes are on the crystal's structure and ground state.", "The ground state's bands, in r²SCAN, touch or overlap only slightly, and that functional can close a real gap.", "Its orders lie further apart than couplings of spins could put them, mostly by their fillings of the 5f orbitals, so the order is in doubt."]}, "run_times": {"this_property": ["Our DFT code, r²SCAN single point with density of states (8 atoms, 324 k-points, 2,176-point k-mesh for the density of states, spin-polarised): 2.5 min on 16 vCPUs (Intel Xeon)."]}}